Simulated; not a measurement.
{"series": "Re adatoms on faces of Ag", "what_changes": "the face", "about": "These values are gathered from the members' own records, and the series may have further members that aren't given here. A pair of members is compared in the methods that have both. The methods disagree on it if two put it in opposite orders, each by more than any stated margin, and it's otherwise too close to tell if one is within that margin. Signs are counted likewise. A percentage is null where the mean size is within the margin. Agreement between methods doesn't show that they're right.", "quantities": [{"quantity": "barrier for hopping, in the easiest direction, in eV", "methods_and_checks": ["Plane-wave PAW in the DFT code. Sites and paths were searched on a learned potential that was corrected to each member's first method, and were converged in every semilocal one, while any hybrid's values are single points. A barrier for hopping is the highest saddle on the lowest route that was found from the adatom's lowest site to a copy of it, less that site's energy. On flat faces, mostly of metals, r²SCAN+rVV10's barriers have a median error of 26% against 87 measurements, which misses our mark of 20%."], "members": [{"member": "Ag(100)", "r²SCAN+rVV10": 0.61, "PBEsol": 0.816, "RPBE": 0.57}, {"member": "Ag(111)", "r²SCAN+rVV10": 0.05, "PBEsol": 0.048, "RPBE": 0.047}], "agreement": {"margin": 0.02, "all methods": {"on_each_member's_sign": {"agree": 2, "disagree": 0}, "on_each_pair's_order": {"agree": 1, "disagree": 0}}, "PBEsol against r²SCAN+rVV10": {"on_each_member's_sign": {"agree": 2, "disagree": 0}, "on_each_pair's_order": {"agree": 1, "disagree": 0}, "mean_difference": 0.102, "mean_absolute_difference_as_percent_of_the_mean_size": 31.5, "mean_absolute_difference_in_changes_between_members_as_percent_of_their_mean_size": 37.1}, "RPBE against r²SCAN+rVV10": {"on_each_member's_sign": {"agree": 2, "disagree": 0}, "on_each_pair's_order": {"agree": 1, "disagree": 0}, "mean_difference": -0.0215, "mean_absolute_difference_as_percent_of_the_mean_size": 6.5, "mean_absolute_difference_in_changes_between_members_as_percent_of_their_mean_size": 6.6}}}, {"quantity": "barrier for exchange with a surface atom, in eV", "methods_and_checks": ["Plane-wave PAW in the DFT code. Sites and paths were searched on a learned potential that was corrected to each member's first method, and were converged in every semilocal one, while any hybrid's values are single points. In an exchange the adatom takes a surface atom's place, and that atom becomes the adatom. On flat faces, mostly of metals, r²SCAN+rVV10's barriers have a median error of 26% against 87 measurements, which misses our mark of 20%."], "members": [{"member": "Ag(100)", "r²SCAN+rVV10": 0.442, "PBEsol": 0.364, "RPBE": 0.235}, {"member": "Ag(110)", "note": "Its own record lists a doubt, and the adatom is only metastable on the surface. A rearranged structure has an adsorption energy of -3.55 eV in r²SCAN+rVV10.", "r²SCAN+rVV10": 0.08, "PBEsol": 0.11, "RPBE": 0.055}], "agreement": {"margin": 0.02, "all methods": {"on_each_member's_sign": {"agree": 2, "disagree": 0}, "on_each_pair's_order": {"agree": 1, "disagree": 0}}, "PBEsol against r²SCAN+rVV10": {"on_each_member's_sign": {"agree": 2, "disagree": 0}, "on_each_pair's_order": {"agree": 1, "disagree": 0}, "mean_difference": -0.024, "mean_absolute_difference_as_percent_of_the_mean_size": 20.7, "mean_absolute_difference_in_changes_between_members_as_percent_of_their_mean_size": 29.8}, "RPBE against r²SCAN+rVV10": {"on_each_member's_sign": {"agree": 2, "disagree": 0}, "on_each_pair's_order": {"agree": 1, "disagree": 0}, "mean_difference": -0.116, "mean_absolute_difference_as_percent_of_the_mean_size": 44.4, "mean_absolute_difference_in_changes_between_members_as_percent_of_their_mean_size": 50.3}}}, {"quantity": "adsorption energy, in eV", "methods_and_checks": ["Plane-wave PAW in the DFT code. Sites and paths were searched on a learned potential that was corrected to each member's first method, and were converged in every semilocal one, while any hybrid's values are single points. An adsorption energy is from the clean slab and the free atom, and is negative where the atom binds. Against 26 measured adsorption energies of metal atoms, nearly all on metals, r²SCAN+rVV10's median error is 26% (0.53 eV; always guessing the measured median gives 15%), and it binds too strongly in 21. That misses our mark of 10%."], "members": [{"member": "Ag(100)", "r²SCAN+rVV10": -2.608, "PBEsol": -2.921, "RPBE": -1.806}, {"member": "Ag(110)", "note": "Its own record lists a doubt, and the adatom is only metastable on the surface. A rearranged structure has an adsorption energy of -3.55 eV in r²SCAN+rVV10.", "r²SCAN+rVV10": -2.991, "PBEsol": -3.413, "RPBE": -2.122}, {"member": "Ag(111)", "r²SCAN+rVV10": -2.217, "PBEsol": -2.474, "RPBE": -1.442}], "agreement": {"margin": 0.02, "all methods": {"on_each_member's_sign": {"agree": 3, "disagree": 0}, "on_each_pair's_order": {"agree": 3, "disagree": 0}}, "PBEsol against r²SCAN+rVV10": {"on_each_member's_sign": {"agree": 3, "disagree": 0}, "on_each_pair's_order": {"agree": 3, "disagree": 0}, "mean_difference": -0.331, "mean_absolute_difference_as_percent_of_the_mean_size": 12.7, "mean_absolute_difference_in_changes_between_members_as_percent_of_their_mean_size": 21.3}, "RPBE against r²SCAN+rVV10": {"on_each_member's_sign": {"agree": 3, "disagree": 0}, "on_each_pair's_order": {"agree": 3, "disagree": 0}, "mean_difference": 0.815, "mean_absolute_difference_as_percent_of_the_mean_size": 31.3, "mean_absolute_difference_in_changes_between_members_as_percent_of_their_mean_size": 12.1}}}]}